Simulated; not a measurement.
{"formula": "LiCe2NiS5", "space_group": "Cmc2_1", "property": "relaxed structure and formation energy", "method": {"name": "r²SCAN", "program": "dft", "known_error": "On magnetic metals in our tests, it missed measured formation enthalpies by 0.08 eV per atom and volumes by 2% on average. Its competing phases and elements may have used any of our builds. Put on one zero, their energies agreed within 0.13 meV per atom in nine of ten, but about one magnetic run in fifty ended in another state."}, "notes": ["A learned potential took the relaxation's first steps, and DFT finished it. No distortion of lower symmetry was looked for, except any that an order of spins or orbitals brings, so the crystal may be unstable against one.", "The hull is built from a list of measured and predicted phases of these elements, in the same method. Most of those were relaxed by a learned potential and then loosely by DFT, which in a few left the potential's cell as it was.", "In our tests the cohesive energies of 22 transition metals missed by 0.4 eV per atom on average, and a compound carries its elements' errors in proportion.", "A label such as Ce1 counts that element's sites, in the structure's order.", "Our list of phases has no other structure of this formula, so none was compared.", "r²SCAN leaves the 4f electron of trivalent Ce at the Fermi level, which can make an insulator a metal. A partly filled 4f shell has several states in r²SCAN, and a calculation can end in one that is up to 0.1 eV per atom above the lowest.", "Without a U, r²SCAN can turn an insulating sulfide or selenide with moments into a metal, as r²SCAN did GaV₄S₈ in our tests, though most such metals had no gap in HSE06 either.", "r²SCAN can give a metal moments that are too large, or that the real one lacks, and can choose the wrong order.", "The moment on Ce is the spin alone, without the orbital moment, which opposes the spin and is usually larger."], "caution": "Some of these results are doubtful; see the notes after them.", "values": {"formation_energy_eV_per_atom": -1.682, "energy_above_hull_meV_per_atom": 58, "cohesive_energy_eV_per_atom": 4.9, "band_gap_eV": 0.0, "states_at_fermi_level_per_eV_per_atom": 0.77, "unenhanced_sommerfeld_coefficient_mJ_per_K2_per_mol_of_atoms": 1.81, "density_g_per_cm3": 4.72, "volume_Å3_per_atom": 19.8, "magnetic_order": "antiferromagnetic", "kind_of_order_is_decided_in_this_method": true, "net_moment_μB_per_formula_unit": 0.0, "dimensions_of_bonding": 3, "is_polar": true, "nearest_neighbours_Å": {"Ni–S": 2.2, "Li–S": 2.46, "Ce–S": 2.82}, "neighbours": {"Li": "6 S at 2.46 to 2.73 Å [LiS₆ octahedron, uneven bonds, angles 85 to 97°]", "Ce1 and Ce2": "8 S at 2.82 to 3.22 Å [1 more S at 3.89 to 3.93 Å]", "Ni": "4 S (2 at 2.20, 1 at 2.23 and 1 at 2.27 Å) [NiS₄, with angles of 91, 104, 110 and 129°]", "S1": "2 Ni at 2.20 Å (129° apart), 1 Li at 2.67 Å and 2 Ce at 3.16 and 3.22 Å", "S2": "2 Li at 2.64 Å and 3 Ce (2 at 2.82 and 1 at 2.87 Å)", "S3": "1 Ni at 2.27 Å, 2 Li at 2.73 Å and 3 Ce (2 at 2.86 and 1 at 3.01 Å)", "S4": "1 Li at 2.46 Å and 4 Ce at 2.89 Å", "S5": "1 Ni at 2.23 Å and 4 Ce at 2.94 Å"}, "shortest_distances_of_other_pairs_Å": {"Li–Ni": 3.11, "Ce–Ni": 3.54, "Li–Ce": 3.57, "Li–Li": 3.96, "Ce–Ce": 3.96, "Ni–Ni": 3.96}, "lowest_mixture_of_other_formulas": [{"formula": "LiCeS2", "space_group": "Pnma", "share_of_atoms": 0.444, "formation_energy_eV_per_atom": -2.09, "structure_is_by_analogy": true}, {"formula": "Ce3S5", "space_group": "Pnma", "share_of_atoms": 0.296, "formation_energy_eV_per_atom": -2.314, "structure_is_by_analogy": true}, {"formula": "Ni3S4", "space_group": "Fd-3m", "share_of_atoms": 0.259, "formation_energy_eV_per_atom": -0.484, "structure_is_from": "the Materials Project"}], "energy_above_that_mixture_meV_per_atom": 58}, "structure": {"cell": {"a": 3.959, "b": 16.062, "c": 11.211}, "sites": [["Li", "4a", 0, 0.1916, 0], ["Ce", "4a", 0, 0.1292, 0.3052], ["Ce", "4a", 0, 0.124, 0.6707], ["Ni", "4a", 0, 0.4448, 0.4137], ["S", "4a", 0, 0.0254, 0.9873], ["S", "4a", 0, 0.3022, 0.6552], ["S", "4a", 0, 0.3154, 0.3324], ["S", "4a", 0, 0.3448, 0.9888], ["S", "4a", 0, 0.4963, 0.7336]], "relaxed_in": "r²SCAN", "before_relaxation": {"source": "a calculated one from the Alexandria database", "space_group": "Cmc2_1", "cell": {"a": 3.81, "b": 15.899, "c": 11.368}, "sites": [["Li", "4a", 0, 0.1793, 0], ["Ce", "4a", 0, 0.1221, 0.3111], ["Ce", "4a", 0, 0.1278, 0.6686], ["Ni", "4a", 0, 0.4472, 0.3896], ["S", "4a", 0, 0.0139, 0.9747], ["S", "4a", 0, 0.3083, 0.6586], ["S", "4a", 0, 0.3135, 0.3291], ["S", "4a", 0, 0.3369, 0.9892], ["S", "4a", 0, 0.4985, 0.7138]]}}, "notes_on_the_results": {"notes": ["The states at the Fermi level are averaged over about 0.1 eV. Its bands overlap so little that this average may be what gives it most of them, so they and the Sommerfeld coefficient are only rough.", "Through its 6 S, Li shares edges with 2 Li, 6 Ce and 2 Ni, and corners with 6 Ce. Through its 8 S, Ce1 shares faces with 3 Ce, edges with 3 Li, 3 Ce and 2 Ni, and corners with 3 Li, 4 Ce and 1 Ni. Through its 8 S, Ce2 shares faces with 3 Ce, edges with 3 Li, 3 Ce and 2 Ni, and corners with 3 Li, 4 Ce and 2 Ni. Through its 4 S, Ni shares edges with 2 Li and 4 Ce, and corners with 3 Ce and 2 Ni (Ni–S–Ni 129°).", "The formation energy is relative to bcc Li, fcc Ce, ferromagnetic fcc Ni and orthorhombic S₈.", "In its magnetic order, a distortion shifts atoms by up to 0.01 Å, which is averaged out in the structure that is given.", "Any gap is under 0.05 eV, as the valence and conduction bands touch or nearly do."]}, "run_times": {"relaxation_and_ground_state": ["The learned potential PET-OMat, first guess at the structure, which DFT may not use (18 atoms): 10 s on 4 vCPUs (AMD EPYC).", "r²SCAN single point, 2 runs (18 atoms): 50 s (24 k-points, spin-polarised) and 51 s (120 k-points, light settings) on 4 vCPUs (Intel Xeon).", "r²SCAN single point, 9 runs (36 atoms, spin-polarised): from 75 s (72 k-points, light settings) to 4.0 min (126 k-points) on 16 vCPUs, summing to 20 min.", "r²SCAN relaxation, 2 runs (spin-polarised): 2.9 min (36 atoms, 60 k-points, 6 steps) and 5.0 min (18 atoms, 120 k-points, 12 steps) on 16 vCPUs (Intel Xeon).", "r²SCAN single point, 30 runs (spin-polarised): from 1.7 min (18 atoms, 120 k-points, light settings) to 21 min (36 atoms, 60 k-points, light settings) on 16 vCPUs, summing to 4.5 h.", "r²SCAN single point, with its SCF unconverged, 2 runs (spin-polarised, light settings): 5.3 min (18 atoms, 120 k-points) and 14 min (36 atoms, 60 k-points) on 16 vCPUs (Intel Xeon).", "r²SCAN relaxation (18 atoms, 270 k-points, spin-polarised, 6 steps): 19 min on 16 vCPUs (Intel Xeon).", "r²SCAN single point with band energies (36 atoms, 126 k-points, bands at 136 k-points, spin-polarised): 4.3 min on 16 vCPUs (Intel Xeon).", "Together these used 92 vCPU-hours."]}}